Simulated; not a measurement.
{"formula": "RbPb2PuO6", "space_group": "R3", "property": "magnetic ground state among collinear orders", "method": {"name": "r²SCAN", "program": "dft", "known_error": "On compounds of Ce, Yb and the actinides in our tests, it told rightly whether a magnet has a net moment or is an antiferromagnet in 29 of 41, and gave moments to 30 of 43 that have no magnetic order."}, "notes": ["The moments are spins alone, and a site's is that within a sphere whose radius is about 0.4 of its atom's shortest bond.", "A label such as O1 counts that element's sites, in the structure's order.", "The values with spin–orbit coupling rest on a further run, with no atom moved and the spins started along c. All the others leave it out. A small change in an actinide's spin doesn't show that the coupling matters little.", "A partly filled 5f shell has several states in r²SCAN, and a calculation can end in one that is up to 0.1 eV per atom above the lowest, with another gap and another ranking of the magnetic orders.", "The moments on plutonium are the spins alone, without the orbital moment, which opposes the spin and is usually as large or larger. The real moments on plutonium, and their order, may be quite different, or they may vanish.", "r²SCAN puts the filled 5f levels of plutonium too high and the empty ones too low, so the real gap may be much wider than r²SCAN's, as it was by 1.5 to 2 eV in our tests of three dioxides.", "With spin–orbit coupling a gap in r²SCAN is usually too narrow, so it needn't be nearer the real one than the gap without."], "caution": "Some of these results are doubtful; see the notes after them.", "values": {"magnetic_order": "antiferromagnetic", "kind_of_order_is_decided_in_this_method": true, "net_moment_μB_per_formula_unit": 0.0, "site_moments_μB": {"Pu": [1.22, -1.22], "O1": [0.07, -0.07], "O2": [0.07, -0.07]}, "with_spin_orbit": {"sizes_of_spin_moments_μB": {"Pu": 1.11}}, "without_it_on_the_same_k_points": {"sizes_of_spin_moments_μB": {"Pu": 1.22}}, "list_of_orders": [{"order": "the ground state's order (spins opposed in 2/3 of the Pu–Pu pairs at 6.20 Å and 1/3 at 6.58 Å)", "energy_meV_per_magnetic_atom": -0.9}, {"order": "spins opposed in 2/3 of the Pu–Pu pairs at 6.20 Å and 2/3 at 6.58 Å", "energy_meV_per_magnetic_atom": -0.8}, {"order": "parallel spins", "energy_meV_per_magnetic_atom": 0}, {"order": "spins opposed in none of the Pu–Pu pairs at 6.20 Å and all at 6.58 Å", "energy_meV_per_magnetic_atom": 0.2}]}, "structure": {"cell": {"a": 6.201, "c": 16.55}, "sites": [["Rb", "3a", 0, 0, 0], ["Pb", "3a", 0, 0, 0.2131], ["Pb", "3a", 0, 0, 0.7387], ["Pu", "3a", 0, 0, 0.5288], ["O", "9b", 0.0076, 0.2802, 0.4636], ["O", "9b", 0.0982, 0.704, 0.27]], "relaxed_in": "r²SCAN", "starting_structure": "a calculated one from the Alexandria database"}, "ground_state": {"method": "r²SCAN", "program": "dft", "energy_above_hull_meV_per_atom": 123}, "notes_on_the_results": {"notes": ["By their coarse meshes of k-points, the list's energies can be several meV off.", "Spins are opposed in 2/3 of the Pu–Pu pairs at 6.20 Å and in 1/3 at 6.58 Å. The spins form alternating (101) layers, 5.1 Å apart. With its spins parallel, the net moment is 1.00 μB per formula unit, which counts the spin outside the spheres too.", "This is the lowest state found from five collinear starts. The list's distances and energies, per Pu, are from rougher runs with fewer k-points, on the structure relaxed from parallel spins. With the full k-points, and relaxed only where that promised a gain, this state lies 0.9 meV per Pu below parallel spins. Relaxing this order promised next to no gain, so its structure is the one to which the parallel start relaxed. The list leaves out the state without moments, which lies at +690."]}}